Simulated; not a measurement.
{"formula": "NaSb", "space_group": "P2_1/c", "property": "the gap in a hybrid that is tuned to an exact condition in this crystal", "method": {"name": "an optimally tuned hybrid, starting from the crystal as relaxed in r²SCAN+rVV10", "program": "Our DFT code; Quantum ESPRESSO 7.5 and the patched development version 8.0dev_s227 for the tuning; Wannier90 4.0.3", "run_in": "an optimally tuned hybrid with spin–orbit coupling", "in_general": "It is a PBE-based variant of Wing et al.'s hybrid (arXiv:2012.03278). Exact exchange has a share 1/ε∞ at long range. At short range it is tuned until removing an electron from a valence Wannier function costs its level's depth. Elements beyond Ni bring spin–orbit coupling. On 16 simple solids' measured cells, ours missed measured gaps by 0.13 eV on average, 0.4 at worst, allowing for omitted zero-point motion. Quantum ESPRESSO gives the energies, Wannier90 the function, pydefect the images' term and our DFT code the bands. Our own scripts find the share and the function's level and spread, and take spin–orbit coupling and off-mesh edges from a simpler hybrid.", "caveats": ["With r²SCAN's permittivity in place of a hybrid's, this version's gaps lay 0.1 eV under the published method's on average in 16 solids, and 0.3 eV under at most."]}, "notes": ["The crystal as relaxed in r²SCAN+rVV10 was calculated, with no atom moved, in a hybrid based on PBE whose share of exact exchange changes smoothly with the distance between electrons, from one value to another, and is half-way at 1.3 Å. That distance, set by a range parameter of 0.2 per bohr, is held fixed. Quantum ESPRESSO and Wannier90 tuned the share, and our DFT code gave the bands.", "The share at short range was tuned on a Wannier function of the topmost isolated valence bands (2 per formula unit), the one whose mean level was highest in a first trial. Its centre is at Sb, and its spread is 4.46 Å²."], "structure": {"cell": {"a": 6.731, "b": 6.299, "c": 12.37, "beta": 117.12}, "sites": [["Na", "4e", 0.23, 0.0999, 0.3263], ["Na", "4e", 0.233, 0.6625, 0.5404], ["Sb", "4e", 0.2911, 0.1617, 0.6036], ["Sb", "4e", 0.3049, 0.598, 0.2966]], "relaxed_in": "r²SCAN+rVV10", "starting_structure": "a measured one from the Crystallography Open Database"}, "values": {"band_gap_by_the_optimally_tuned_hybrid_in_eV": 0.95, "excess_of_the_least_direct_gap_over_the_band_gap_by_the_optimally_tuned_hybrid_in_eV": 0.19, "tuned_share_of_exact_exchange_at_short_range_in_%": 24.2, "spread_of_the_Wannier_function_that_it's_tuned_on_in_Å²": 4.46}, "notes_on_the_results": {"notes": ["At long range the share is 9.3%, the inverse of the electronic permittivity, which by perturbation theory in r²SCAN is 10.8, the mean of the principal values 9.6, 10.7 and 12.0.", "In exact theory, taking an electron out of the highest filled level costs just that level's depth. A solid's bands are too spread out to show whether a hybrid obeys this, so it is asked of the function. In a cell of 64 atoms, with 0.16 eV added for the hole's periodic images, taking the electron out cost within 0.01 eV of the depth at a share of 24%, and 0.04 eV less than the depth at a share of 28%. A straight line through those gives the tuned share, 24.2%. An error of a tenth in the images' term would move that by 1.6 points.", "Band gap in the tuned hybrid, with spin–orbit coupling: 0.95 eV, indirect, from a point near k = (0.45, 0.39, 0.03) to a point near k = (0.26, 0, −0.06). The least direct gap is 1.14 eV, at a point near k = (0.25, 0, 0.04). Without the coupling the band gap is 0.97 eV. The change that the coupling makes was found on a coarser k-mesh. Here k is in the reciprocal axes of the conventional cell."]}, "run_times": {"this_calculation": ["Our DFT code, r²SCAN DFPT permittivity and Born charges with their ground state (16 atoms, 48 k-points, further k-points of its own for the field's response): 2.0 min on 16 vCPUs (Intel Xeon).", "pydefect, image-charge correction: 1 s on 4 vCPUs (AMD EPYC).", "Our DFT code, PBE-based global hybrid single point (16 atoms, 36 k-points): 70 s on 32 vCPUs (AMD EPYC).", "Our DFT code, PBE-based global hybrid single point (16 atoms, 8 k-points): 49 s on 16 vCPUs (Intel Xeon).", "Our DFT code, PBE-based global hybrid single point with band energies (16 atoms, 36 k-points, bands at 8 k-points): 2.4 min on 32 vCPUs (AMD EPYC).", "Our DFT code, PBE-based global hybrid single point with band energies (16 atoms, 8 k-points, bands at 8 k-points): 2.8 min on 16 vCPUs (Intel Xeon).", "Our DFT code, range-separated hybrid single point (16 atoms, 36 k-points): 75 s on 32 vCPUs (AMD EPYC).", "Our DFT code, range-separated hybrid single point (16 atoms, 8 k-points): 47 s on 16 vCPUs (AMD EPYC).", "Our DFT code, r²SCAN+SOC single point with band energies (16 atoms, 36 k-points, with a search for the band edges over many further k-points): 23 s on 16 vCPUs (Intel Xeon).", "Our DFT code, PBE-based global hybrid+SOC single point with band energies (16 atoms, 8 k-points, bands at 4 k-points): 5.6 min on 32 vCPUs (AMD EPYC)."]}}